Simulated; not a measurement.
{"formula": "BiMn2O5", "space_group": "Pbam", "property": "magnetic ground state among collinear orders", "method": {"name": "r²SCAN+U (U = 1.7 eV on Mn)", "program": "dft", "known_error": "On oxides and halides with a U in our tests, it told rightly whether a magnet has a net moment or is an antiferromagnet in 158 of 184, missed measured ordered moments by 0.3 μB on average, and gave an order to 10 of 11 that really have none. Its competing phases and elements may have used one too. Put on one zero, their energies agreed within 0.13 meV per atom in nine of ten, but about one magnetic run in fifty ended in another state."}, "notes": ["The moments are spins alone, and a site's is that within a sphere whose radius is about 0.4 of its atom's shortest bond.", "A label such as Mn1 counts that element's sites, in the structure's order.", "The values with spin–orbit coupling rest on a further run, with no atom moved and the spins started along c. All the others leave it out.", "In our tests on oxides, the gap in r²SCAN with a U missed measured ones by 0.5 eV on average, and was about as often too wide as too narrow."], "caution": "Some of these results are doubtful; see the notes after them.", "values": {"magnetic_order": "antiferromagnetic", "kind_of_order_is_decided_in_this_method": true, "net_moment_μB_per_formula_unit": 0.0, "site_moments_μB": {"Mn1": [2.67, -2.67], "Mn2": [3.3, -3.3, 3.28, -3.28]}, "with_spin_orbit": {"sizes_of_spin_moments_μB": {"Mn": {"from": 2.67, "to": 3.3}}}, "without_it_on_the_same_k_points": {"sizes_of_spin_moments_μB": {"Mn": {"from": 2.67, "to": 3.31}}}, "list_of_orders": [{"order": "the ground state's order (spins opposed in none of the Mn1–Mn1 pairs at 2.79 Å, all of the Mn2–Mn2 pairs at 2.94 Å, none of the Mn1–Mn2 pairs at 3.62 Å and half of the Mn1–Mn1 pairs at 5.71 Å)", "energy_meV_per_magnetic_atom": -2.3}, {"order": "parallel spins", "energy_meV_per_magnetic_atom": 0}, {"order": "spins opposed in none of the Mn1–Mn1 pairs at 2.79 Å, half of the Mn2–Mn2 pairs at 2.94 Å, 1/4 of the Mn1–Mn2 pairs at 3.62 Å and none of the Mn1–Mn1 pairs at 5.71 Å", "energy_meV_per_magnetic_atom": 1.9}, {"order": "spins opposed in all of the Mn1–Mn1 pairs at 2.79 Å, all of the Mn2–Mn2 pairs at 2.94 Å, half of the Mn1–Mn2 pairs at 3.62 Å and all of the Mn1–Mn1 pairs at 5.71 Å", "energy_meV_per_magnetic_atom": 6.0}]}, "structure": {"cell": {"a": 7.562, "b": 8.555, "c": 5.785}, "sites": [["Bi", "4g", 0.158, 0.3348, 0], ["Mn", "4e", 0, 0, 0.259], ["Mn", "4h", 0.0927, 0.6503, 0.5], ["O", "4f", 0, 0.5, 0.2859], ["O", "4g", 0.1543, 0.0561, 0], ["O", "4h", 0.1448, 0.0727, 0.5], ["O", "8i", 0.1128, 0.8004, 0.2531]], "relaxed_in": "r²SCAN+U (U = 1.7 eV on Mn)", "starting_structure": "a measured one from the Crystallography Open Database"}, "measured": ["The measured magnetic order is antiferromagnetic, non-collinear, doubling the 7.5 Å and 5.8 Å axes, by neutron diffraction, on a powder, at low temperature (quoted by Granado et al., arXiv:0711.4742, 2007).", "A real order can be non-collinear, or repeat over a longer distance than any of the few arrangements that are calculated."], "ground_state": {"method": "r²SCAN+U", "program": "dft", "energy_above_hull_meV_per_atom": 0}, "notes_on_the_results": {"notes": ["By their coarse meshes of k-points, the list's energies can be several meV off.", "An atom of Mn has a shortest bond of 1.88 Å, against 1.73 in the starting structure. So it may have ended in a higher spin state than the real crystal's, and then the structure, moments and gap aren't the real one's.", "Spins are parallel out to 2.79 Å, and opposed in all of the Mn2–Mn2 pairs at 2.93 Å and in none of the Mn1–Mn1 pairs at 3.00 Å.", "This is the lowest state found from 45 collinear starts. The list's distances and energies, per Mn, are from rougher runs with fewer k-points, on the structure relaxed from parallel spins. With the two compared states relaxed and with the full k-points, this state lies 3.1 meV per Mn below parallel spins. The list leaves out further states, from +2.4 up.", "The electrons with a U may settle in several states, and this is the lowest that a search found in this cell."]}}